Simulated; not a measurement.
{"formula": "HgP2H4", "space_group": "Cc", "property": "spin–orbit splittings at the band edges", "method": {"name": "r²SCAN with spin–orbit coupling", "program": "dft", "known_error": "In our tests on 11 semiconductors with no atom heavier than tellurium, r²SCAN's split-off energies were typically 5% under the measured ones (in Carrier and Wei, arXiv:cond-mat/0403409), while its gaps are usually too narrow, and its spin splittings have had only one test against measurement (Sakano et al., arXiv:1205.3005)."}, "notes": ["The bands, and so the gap, were made self-consistent with spin–orbit coupling, with no atom moved.", "Coordinates of k are in the reciprocal axes of the conventional cell.", "The remaining notes are on the crystal's structure and ground state.", "In a crystal of molecules, the gap in r²SCAN was typically 35 to 45% narrower than by G₀W₀ in our tests."], "caution": "The crystal's structure or ground state is in some doubt; see the notes after the results.", "structure": {"cell": {"a": 5.644, "b": 14.16, "c": 6.767, "beta": 106.78}, "sites": [["Hg", "4a", 0, 0.0498, 0], ["P", "4a", 0.0027, 0.3228, -0.007], ["P", "4a", 0.1021, 0.1893, 0.4737], ["H", "4a", -0.0372, 0.3532, 0.786], ["H", "4a", 0.0224, 0.4168, 0.0704], ["H", "4a", 0.1039, 0.2898, 0.4856], ["H", "4a", 0.148, 0.1791, 0.6905]], "relaxed_in": "r²SCAN", "starting_structure": "a calculated one from the Alexandria database"}, "values": {"r²SCAN_gap_without_the_coupling_eV": 2.78, "r²SCAN_gap_with_the_coupling_eV": 2.71, "valence_top_at": "near k = (0.5, 0, −0.62)", "conduction_bottom_at": "near k = (0.51, 0.46, −0.1)", "valence_spin_splitting_meV": 2, "conduction_spin_splitting_meV": 26, "conduction_spin_splitting_coefficient_α_eV_Å": 0.17}, "ground_state": {"method": "r²SCAN", "program": "dft", "energy_above_hull_meV_per_atom": 46, "magnetic_order": "none"}, "notes_on_the_results": {"notes": ["Without the coupling, neither edge is a threefold level that lies clear of the other bands, so no split-off energy is given.", "Spins at the valence edge: the band's two branches lie 1.9 meV apart. The edge is a valley away from the k-points at which time reversal makes them meet, so it has no linear coefficient.", "Spins at the conduction edge: the band's two branches lie 26 meV apart. The edge lies 0.093 Å⁻¹ from the zone-boundary point k = (0.5, 0.5, 0), where time reversal makes them meet, and 14 meV lower than the band there. Near that point they part by 2αk, with a linear coefficient α of 0.17 eV Å roughly along [0 0 1], 0.05 along [2 3 1], and next to nothing at right angles to both. The spins keep mostly to one axis, roughly along [3 −1 3]. Their component along it makes up 92% of their squared length, with each direction of k weighted by its splitting squared. The points that are equivalent to it, or nearly, have other axes, and over them all the share is 83%. Rashba's pattern makes up 28% of the spins' squared length, with the same weights.", "The remaining notes are on the crystal's structure and ground state.", "The crystal's relaxation moved far from the starting structure.", "Started from a learned potential's guess instead, DFT relaxes the crystal into another form, with space group Cc and 17.55 Å³ per atom, which is 4 meV per atom lower."]}, "run_times": {"this_property": ["r²SCAN+SOC single point with band energies (14 atoms, 36 k-points, with a search for the band edges over many further k-points): 47 s on 16 vCPUs (Intel Xeon)."]}}